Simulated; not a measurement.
{"formula": "Hf2TiS6", "space_group": "C2/m", "property": "point defect", "of": {"defect": "interstitial Hf"}, "method": {"name": "HSE06 supercell at one k-point, with the atoms held where r²SCAN+rVV10 left them after a search in PBEsol, and corrected for its size", "program": "VASP 6.6.1, with our DFT code for the band gap and the permittivities, and pydefect 0.10.1 for the correction"}, "notes": ["Only its likeliest places were calculated, so a lower one may have been missed. Only the nearest neighbours are listed, so longer bonds may be left out.", "A shallow level's depth isn't the hybrid's own, since the model takes its mass and permittivity from the study in r²SCAN."], "caution": "Some of these results are doubtful; see the notes after them.", "structure": {"cell": {"a": 13.21, "b": 3.564, "c": 8.495, "beta": 105.65}, "sites": [["Hf", "4i", 0.3342, 0, 0.6719], ["Ti", "2a", 0, 0, 0], ["S", "4i", 0.0262, 0, 0.2949], ["S", "4i", 0.306, 0, 0.3623], ["S", "4i", 0.3689, 0, 0.9778]], "relaxed_in": "r²SCAN+rVV10", "starting_structure": "a calculated one from the Alexandria database"}, "values": {"host_band_gap_eV": 1.31, "stable_charges": [4, 3, 2, 1, 0], "further_charges_may_be_stable": true, "transition_levels": [{"charges": "+4/+3", "above_valence_band_eV": 1.23, "below_conduction_band_eV": 0.08, "kind": "shallow donor"}, {"charges": "+3/+2", "above_valence_band_eV": 1.26, "below_conduction_band_eV": 0.04, "kind": "shallow donor"}, {"charges": "+2/+1", "above_valence_band_eV": 1.29, "below_conduction_band_eV": 0.02, "kind": "shallow donor"}, {"charges": "+1/0", "above_valence_band_eV": 1.31, "below_conduction_band_eV": 0.0, "kind": "shallow donor"}]}, "ground_state": {"method": "r²SCAN+rVV10", "program": "our DFT code", "energy_above_hull_meV_per_atom": 14, "magnetic_order": "none"}, "notes_on_the_results": {"notes": ["Charges from +4 to +2 were calculated, in a supercell of 54 atoms whose images lie 10.7 Å apart. There, at one mean-value k-point, away from Γ, VASP relaxed nine defect structures with PBEsol, and then, with r²SCAN+rVV10, the best at each charge that the defect held. A relaxation stops, often at its first step in the second functional, once it is predicted to gain under 4 meV more in the first or 8 meV in the second, and that gain is counted. One that runs out of steps may have up to 50 meV left. The size correction (after Kumagai and Oba) uses a static permittivity of 6 to over 200 by axis.", "VASP then ran HSE06 on two of the defect's structures and on the perfect cell, with the atoms held. Those are the states that were stable in r²SCAN or might become so, with any other spin that lay lowest in PBEsol but that neither of the two could hold, and the hybrid hasn't tested any other charge. The valence-band top is the perfect cell's highest level, moved by r²SCAN's step from its k-point to the true top, and the gap of 1.3 eV is HSE06's by our DFT code. These values leave out spin–orbit coupling, which hardly changes the ground state's gap.", "As the Fermi level rises through the gap, the defect's charge goes from +4 to +3, then +2, then +1, then 0. (+4/+3) is shallow: no deeper state of its electron was found, and a hydrogen-like model with a calculated band mass of 0.8 free-electron masses binds it by roughly 0.08 eV. (+3/+2) is shallow: no deeper state of its electron was found, and a hydrogen-like model with a calculated band mass of 0.8 free-electron masses binds it by roughly 0.045 eV. (+2/+1) is shallow: no supercell had that charge, and a hydrogen-like model with a calculated band mass of 0.8 free-electron masses binds it by roughly 0.02 eV. (+1/0) is shallow: no supercell had that charge, and a hydrogen-like model with a calculated band mass of 0.8 free-electron masses binds it by under 0.01 eV. No negative state was found to be stable in the gap.", "Counting from the valence-band top, the study from r²SCAN+rVV10's energies, in the same gap, has (+4/+3) shallow, about 0.08 eV from the conduction-band bottom by a hydrogen-like model; (+3/+2) shallow, about 0.045 eV from the conduction-band bottom by a hydrogen-like model; (+2/+1) shallow, about 0.02 eV from the conduction-band bottom by a hydrogen-like model; (+1/0) shallow, under 0.01 eV from the conduction-band bottom by a hydrogen-like model.", "At a charge of +4, it has 6 S at 2.49 to 2.56 Å.", "Where Hf has a partly filled d or f shell, its levels are less sure, since its structures and spins come from semilocal functionals, and a hybrid too can misplace such a shell. No run was made at a charge of +1 and 0, so a deeper state there isn't ruled out. No run was made at a negative charge, since the search stops where PBEsol shows no level of the defect's own for more electrons, so such a state isn't ruled out.", "The remaining notes are on the crystal's structure and ground state.", "At its size, the gap in r²SCAN+rVV10 is typically 20 to 40% too narrow, by our tests, and can be under half the real one."], "on_the_method": {"known_error": "This sort of defect wasn't checked systematically, but donors' levels deeper than 0.1 eV were 0.3 eV from measured ones on average, and anion vacancies' 0.5 eV."}}, "run_times": {"this_property": ["Our DFT code, r²SCAN single point, 2 runs (9 atoms): 7 s (60 k-points) and 16 s (225 k-points) on 4 vCPUs (AMD EPYC).", "Our DFT code, r²SCAN single point with band energies (9 atoms, 120 k-points, bands at 206 k-points): 10 s on 16 vCPUs (AMD EPYC).", "Our DFT code, r²SCAN single point with band energies (9 atoms, 120 k-points, bands at 52 k-points): 15 s on 4 vCPUs (AMD EPYC).", "Our DFT code, HSE06 single point with band energies (9 atoms, 96 k-points, bands at 8 k-points): 60 min on 16 vCPUs (AMD EPYC).", "Our DFT code, r²SCAN single point with band energies (9 atoms, 135 k-points, bands at 4 k-points): 9 s on 4 vCPUs (AMD EPYC).", "Our DFT code, r²SCAN DFPT Γ-point phonons, permittivity and Born charges with their ground state (9 atoms, 225 k-points, further k-points of its own for the field's response): 67 s on 16 vCPUs (AMD EPYC).", "Our DFT code, r²SCAN DFPT Γ-point phonons with their ground state (9 atoms, 960 k-points): 1.7 min on 16 vCPUs (AMD EPYC).", "pydefect, finite-size charge corrections, 18 runs: 2 to 5 s each on 4 vCPUs (Intel Xeon), summing to 45 s.", "Its runs, timed or not, include those on the perfect crystal, and the semilocal search for the defect's structures."]}}